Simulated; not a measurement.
{"formula": "MgTa4Ru5", "space_group": "P4/mmm", "property": "orbital make-up of the electronic states", "method": {"name": "r²SCAN, with Löwdin's projections of the states", "program": "our DFT code", "known_error": "In our tests on 61 crystals, our DFT code and VASP agreed within 0.05 eV on a centre and 1 point on a share nine times in ten, but another choice of orbitals often changes a share by 10 to 60% of itself, and typically moves a centre by 0.1 eV, or by 0.3 for an early metal's d and 0.7 for a metal's p."}, "notes": ["Our DFT code projects the states on free atoms' orbitals, made orthogonal by Löwdin's method, and our own script averages over energy, so counts and shares are approximate.", "A shell's centre is the mean energy of the middle 80% of its filled states, over all its element's atoms, and its marks are the means around their 10% and 90% points. Its count includes its share of the bonds, so a formally empty shell has one too.", "Energies are from the Fermi level, and states are counted down to −12 eV, or −17 for Ta 5d. A shell may have gaps between its marks, so its centre is a mean and needn't be a level. Weight in a distant band can pull a mark far out, and the centre too.", "Densities of states are of both spins, and are converged to about 5%, except beside narrow peaks and in dips. Those at the Fermi level are averaged over about 0.1 eV, so beside a steep edge they take in its tail.", "The rest of the states lies in shells that aren't named, such as most elements' outer s, or in no orbital, as between the atoms. Most metals' empty p shells aren't projected on, so their neighbours' counts and shares take in part of that weight.", "These states are calculated without spin–orbit coupling, which would split Ta 5d.", "The remaining notes are on the crystal's structure and ground state.", "The magnetic orders were compared without spin–orbit coupling, which is strong on Ru, and can change which is lowest."], "caution": "The crystal's structure or ground state is in some doubt; see the notes after the results.", "values": {"filled_shells": {"Ta 5d": {"electrons_per_atom": 3.8, "centre_eV": -3.78, "lower_mark_eV": -5.7, "upper_mark_eV": -1.3}, "Ru 4d": {"electrons_per_atom": 7.4, "centre_eV": -3.43, "lower_mark_eV": -5.4, "upper_mark_eV": -1.6}}, "states_at_the_fermi_level_per_eV_per_atom": 0.6, "mean_states_per_eV_per_atom_in_ranges_from_the_fermi_level": {"−1.5 to 0 eV": 0.35, "−0.3 to 0 eV": 0.45, "0 to 0.3 eV": 0.88, "0 to 1.5 eV": 1.2}, "shares_at_the_fermi_level_percent": {"Ta 5d": 46, "Ru 4d": 46, "the rest": 9}, "states_at_the_fermi_level_per_eV_per_atom_of_its_element": {"Ta 5d": 0.68, "Ru 4d": 0.54}}, "structure": {"cell": {"a": 3.163, "c": 15.653}, "sites": [["Mg", "1a", 0, 0, 0], ["Ta", "2g", 0, 0, 0.1952], ["Ta", "2g", 0, 0, 0.3999], ["Ru", "1d", 0.5, 0.5, 0.5], ["Ru", "2h", 0.5, 0.5, 0.1075], ["Ru", "2h", 0.5, 0.5, 0.3008]], "relaxed_in": "r²SCAN", "starting_structure": "a calculated one from the Open Quantum Materials Database"}, "ground_state": {"method": "r²SCAN", "program": "our DFT code", "energy_above_hull_meV_per_atom": 55, "magnetic_order": "ferromagnetic", "kind_of_order_is_decided_in_this_method": false}, "notes_on_the_results": {"notes": ["Within 1.5 eV of the Fermi level the density of states, per eV and atom and averaged over about 0.1 eV, is highest (1.39) at +0.60 eV. Within 1.5 eV of the Fermi level it is lowest (0.24) at −0.80 eV.", "The remaining notes are on the crystal's structure and ground state.", "The magnetic order is undecided, since the lowest states are too close to rank with confidence. DFT often gives a metal weak moments that the real one lacks, so this one's may not be real."]}, "run_times": {"this_property": ["Our DFT code, r²SCAN single point with density of states, 2 runs (10 atoms, 2,205-point k-mesh for the density of states, spin-polarised): 37 s (363 k-points) and 2.2 min (1,156 k-points) on 16 vCPUs."]}}